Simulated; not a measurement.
{"formula": "Cs3TlSb2", "space_group": "Ibam", "property": "Bader charges", "method": {"name": "r²SCAN+rVV10, with Bader's analysis of the density", "program": "our DFT code", "known_error": "In our tests on over 100 crystals, our DFT code's and VASP's mean charges of an element differed by 0.01 e in the median, and by about 0.3 e at most, in perchlorates, where our DFT code's match a calculation with all the electrons."}, "notes": ["Sites are numbered by element in the order of the structure's list, and are given only where an element's atoms differ by 0.05 e or more.", "A Bader charge is not an oxidation state: in a salt it's usually smaller, and in an alloy it also counts how the atoms share the space.", "Our own script averages the atoms' charges, and gives any maximum of the density on a bond between two like atoms of a non-metal or metalloid to those atoms.", "The values leave out spin–orbit coupling.", "The remaining notes are on the crystal's structure and ground state.", "Without spin–orbit coupling, a narrow gap in r²SCAN+rVV10 of a compound of Sb, Te, Hg or Tl can be too wide as well as too narrow."], "structure": {"cell": {"a": 8.884, "b": 16.286, "c": 7.764}, "sites": [["Cs", "4a", 0, 0, 0.25], ["Cs", "8j", 0.2191, 0.3317, 0], ["Tl", "4b", 0.5, 0, 0.25], ["Sb", "8j", 0.1828, 0.598, 0]], "relaxed_in": "r²SCAN+rVV10", "starting_structure": "a calculated one from the Alexandria database"}, "values": {"mean_charges_e": {"Cs": 0.69, "Tl": 0.06, "Sb": -1.06}, "charges_of_unlike_sites_e": {"Cs1": 0.65, "Cs2": 0.71}, "mean_basin_volumes_Å3": {"Cs": 43.2, "Tl": 29.5, "Sb": 56.3}}, "ground_state": {"method": "r²SCAN+rVV10", "program": "our DFT code", "energy_above_hull_meV_per_atom": 29, "magnetic_order": "none"}, "notes_on_the_results": {"notes": ["The basins leave out 3% of the cell, where the density is under 0.001 electrons per bohr³."]}, "run_times": {"this_property": ["Our DFT code, r²SCAN+rVV10 single point with Bader charges (12 atoms, 75 k-points): 85 s on 4 vCPUs (Intel Xeon)."]}}